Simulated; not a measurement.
{"formula": "Pb(OH)Cl", "space_group": "C2/m", "property": "orbital make-up of the electronic states", "method": {"name": "r²SCAN+rVV10, with Löwdin's projections of the states", "program": "our DFT code", "known_error": "In our tests on 61 crystals, our DFT code and VASP agreed within 0.05 eV on a centre and 1 point on a share nine times in ten, but another choice of orbitals often changes a share by 10 to 60% of itself, and typically moves a centre by 0.1 eV, or by 0.3 for an early metal's d and 0.7 for a metal's p."}, "notes": ["Our DFT code projects the states on free atoms' orbitals, made orthogonal by Löwdin's method, and our own script averages over energy, so counts and shares are approximate.", "A shell's centre is the mean energy of the middle 80% of its filled states, over all its element's atoms, and its marks are the means around their 10% and 90% points. Its count includes its share of the bonds, so a formally empty shell has one too.", "What a shell has below the lowest energy that is counted, as in the 2s bands of N, O and F, is left out, so its count can be short.", "Energies are from the valence-band top, and states are counted down to −12 eV, or −17 for Pb 6s. A shell may have gaps between its marks, so its centre is a mean and needn't be a level. Weight in a distant band can pull a mark far out, and the centre too.", "The shares of the highest filled and the lowest empty state are means over any states that are degenerate with them. Those within 0.3 eV can differ, since a flatter band nearby can outweigh that state.", "The rest of the states lies in shells that aren't named, such as most elements' outer s, or in no orbital, as between the atoms.", "These states are calculated without spin–orbit coupling, which would split Pb 6p.", "The remaining notes are on the crystal's structure and ground state.", "The gap in r²SCAN+rVV10 is typically 20 to 30% too narrow, by our tests.", "With spin–orbit coupling a gap in r²SCAN+rVV10 is usually too narrow, so it needn't be nearer the real one than the gap without."], "values": {"filled_shells": {"Pb 6s": {"electrons_per_atom": 1.9, "centre_eV": -5.55, "lower_mark_eV": -7.5, "upper_mark_eV": -0.5}, "Pb 6p": {"electrons_per_atom": 1.0, "centre_eV": -2.88, "lower_mark_eV": -5.5, "upper_mark_eV": -1.2}, "O 2p": {"electrons_per_atom": 4.9, "centre_eV": -3.4, "lower_mark_eV": -7.0, "upper_mark_eV": -0.9}, "H 1s": {"electrons_per_atom": 0.3, "centre_eV": -5.76, "lower_mark_eV": -7.5, "upper_mark_eV": -4.2}, "Cl 3p": {"electrons_per_atom": 5.5, "centre_eV": -1.7, "lower_mark_eV": -3.3, "upper_mark_eV": -0.7}}, "shares_within_0.3_eV_of_the_valence_band_top_percent": {"Cl 3p": 38, "O 2p": 31, "Pb 6s": 25, "Pb 6p": 5, "the rest": 1}, "shares_within_0.3_eV_of_the_conduction_band_bottom_percent": {"Pb 6p": 77, "Pb 6s": 3, "Cl 3p": 2, "O 2p": 2, "H 1s": 1, "the rest": 15}, "shares_of_the_highest_filled_state_percent": {"Cl 3p": 37, "O 2p": 31, "Pb 6s": 28, "Pb 6p": 2, "the rest": 2}, "shares_of_the_lowest_empty_state_percent": {"Pb 6p": 79, "Pb 6s": 2, "O 2p": 1, "H 1s": 1, "the rest": 16}}, "structure": {"cell": {"a": 10.811, "b": 3.996, "c": 7.202, "beta": 117.46}, "sites": [["Pb", "4i", 0.1716, 0, 0.2379], ["O", "4i", 0.2002, 0, 0.5875], ["H", "4i", 0.1177, 0, 0.6078], ["Cl", "4i", 0.4334, 0, 0.1928]], "relaxed_in": "r²SCAN+rVV10", "starting_structure": "a measured one from the Crystallography Open Database"}, "ground_state": {"method": "r²SCAN+rVV10", "program": "our DFT code", "energy_above_hull_meV_per_atom": 0, "magnetic_order": "none"}, "run_times": {"this_property": ["Our DFT code, r²SCAN+rVV10 single point with density of states (8 atoms, 7×7×7 k-mesh, 16×16×16 k-mesh for the density of states): 30 s on 16 vCPUs (AMD EPYC)."]}}